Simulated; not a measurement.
{"formula": "LiClO4·H2O", "space_group": "C2/c", "property": "effective masses", "method": {"name": "r²SCAN without spin–orbit coupling or phonons, as the bare bands' conductivity masses, averaged over each edge's carriers at 300 K", "program": "The DFT code and BoltzTraP2 26.3.1"}, "notes": ["A carrier's mass is the harmonic mean over directions.", "The distance to the next band is the least at one k-point, among the states within 0.1 eV of the edge.", "Coordinates of k are in the reciprocal axes of the conventional cell.", "The remaining notes are on the crystal's structure and ground state.", "The gap in r²SCAN is typically 20 to 30% too narrow, by our tests."], "caution": "Some of these results are doubtful; see the notes after them.", "values": {"electron_mass_mₑ": 0.67, "electron_masses_by_direction_mₑ": {"along b": 0.62, "at 6° from the normal to the ab plane": 0.65, "at 6° from a": 0.76}, "electron_density_of_states_mass_mₑ": 0.66, "effective_density_of_conduction_states_at_300_K_per_cm3": 1.4e+19, "conduction_bottom_at": "Γ", "distance_to_the_next_conduction_band_eV": 0.87, "hole_mass_mₑ": 8.7, "hole_masses_by_direction_mₑ": {"along b": 3.8, "at 5° from a": 17, "at 5° from the normal to the ab plane": 42}, "hole_density_of_states_mass_mₑ": 13, "effective_density_of_valence_states_at_300_K_per_cm3": 1.1e+21, "valence_top_at": "near k = (0.67, 0, −0.33)", "distance_to_the_next_valence_band_eV": 0.0}, "structure": {"cell": {"a": 14.248, "b": 5.31, "c": 10.289, "beta": 111.57}, "sites": [["Li", "4c", 0.25, 0.25, 0], ["Li", "4e", 0, 0.5706, 0.25], ["H", "8f", 0.0985, 0.451, 0.0169], ["H", "8f", 0.1409, 0.3575, 0.4392], ["Cl", "8f", 0.1297, 0.0497, 0.2086], ["O", "8f", 0.0668, 0.1689, 0.6566], ["O", "8f", 0.0696, 0.2766, 0.163], ["O", "8f", 0.1213, 0.4674, 0.9392], ["O", "8f", 0.1707, 0.0454, 0.3605], ["O", "8f", 0.2106, 0.0504, 0.1562]], "relaxed_in": "r²SCAN", "starting_structure": "a calculated one from the Materials Project"}, "ground_state": {"method": "r²SCAN", "program": "dft", "energy_above_hull_meV_per_atom": 34, "magnetic_order": "none"}, "notes_on_the_results": {"on_the_method": {"known_error": "We have no test on bands as narrow as its holes', whose masses depend strongly on the functional, and whose real carriers often hop as small polarons, while in our tests the electrons' masses of 12 semiconductors were 8% off HSE06's."}}, "run_times": {"this_property": ["r²SCAN single point with band energies, 5 runs (36 atoms, 30 k-points): from 22 s (bands at 164 k-points) to 67 s (bands at 320 k-points) on 16 vCPUs, summing to 3.5 min.", "r²SCAN single point with band energies (36 atoms, 30 k-points, bands at 1 k-point): 9 s on 4 vCPUs (AMD EPYC).", "BoltzTraP2, band interpolation and Boltzmann transport (36 atoms, 13 bands, 375 irreducible k-points): 8 s on 4 vCPUs (AMD EPYC).", "Together these used 57 vCPU-minutes."]}}